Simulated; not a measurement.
{"reaction": "[In(C₂H₃O₂)₂(H₂O)₄]⁺ + C₂H₃O₂⁻ ⇌ [In(C₂H₃O₂)₃(H₂O)₃] + H₂O", "what": "Binding of C₂H₃O₂⁻, to give In(III) with 3 × acetate, at a net charge of 0", "ligand": {"name": "acetate", "as_a_neutral_molecule": "C₂H₄O₂", "SMILES_without_its_movable_protons,_and_with_its_donors_numbered": "[O-:1]C(C)=[O:2]"}, "about": "An equilibrium in water at 25 °C and infinite dilution, of the sort that decides what wet etches, cleans and polishes dissolve and keep in solution. A complex here has one central atom, and is given in its lowest form found, with whatever number of bound waters that has. Ions and ligands are crossed to fill series, so many of these species would really precipitate, polymerise or react further, or form too slowly to be seen, and none of that is considered.", "series": ["Binding of C₂H₃O₂⁻, to give M(III) with 3 × acetate, at a net charge of 0", "Binding of L, with a charge of −1, to give In(III) with 3 × L, at a net charge of 0", "Binding of C₂H₃O₂⁻, to give In(III) with n × acetate, at a net charge of +3 − n"], "method": {"solvent": "There are two models of the water, both inside a continuum. The fuller one gives each solute 12 explicit outer waters, beyond any that are bound to its centre. The other has no outer waters. The continuum has no hydrogen bonds, and hydrates small or highly charged ions too weakly, so without outer waters a reaction that neutralises charge is often too favourable by many powers of ten.", "structures": "The learned potential OrbMol-v2, with a cheap continuum and corrections from DFT, searched the number of bound waters, the donors, the protons' places, the shape and the conformation. The lowest forms were then relaxed in B3LYP-D4 by PySCF, in C-PCM water with SMD's radii, with def2-SVP on H to F, def2-TZVP on heavier atoms (less the main groups' f functions), and diffuse functions on N, chalcogens and halogens. They were ranked by their free energy in ωB97M-V, the main method, less 8 kJ/mol for each bound water, which is our estimate of its gain from outer waters. The lowest was given outer waters, as were any close second and any likely form with one or two more bound waters, which may last only among outer ones. The lowest of those was then taken, by that method and the potential's vibrations, or by DFT's own where those were in doubt. It's used in every method. The model with no outer waters uses the form from which that cluster was begun, which needn't be its own lowest. Except under its clusters, a species is described below as it is with no outer waters.", "outer_waters": "The learned potential searched about 250 arrangements of the outer waters on that form, and B3LYP-D4 relaxed the whole of the likeliest cluster in which the solute keeps its protons and ligands. Its vibrations are from one-sided differences of DFT's forces, less the potential's estimate of their anharmonic error. A solute X has the chemical potential of X(H₂O)₁₂, less that of (H₂O)₁₂ at a twelfth of the liquid's concentration. One minimum so stands for the liquid's many arrangements. Bound waters may come off as it relaxes, which leaves more than 12 outer ones, and those further ones are subtracted at water's own chemical potential. The solute's conformation isn't searched again among the waters, so it may keep an inner hydrogen bond that they would really open. A free ligand, or an ion with only water's ligands, usually has the mean of two or three independent searches. Any CCSD(T) value with outer waters is ωB97M-V's, plus what CCSD(T) changes in the reaction without them, in which each proton is for this counted as H₃O⁺ less H₂O. There is none if a species has another form among the waters.", "free_energies": "All methods share the terms for nuclear motion: a rigid rotor with B3LYP-D4's unscaled harmonic vibrations, from differences of its forces, with Grimme's free-rotor entropy for modes under about 100 cm⁻¹. Small imaginary wavenumbers, which waters' nearly free turns often give, count as real. The terms include the spin's multiplicity and the symmetry number, which for a complex and its clusters is that of its donors on the nearest ideal polyhedron, halved if it's chiral and its ligand isn't. A linear complex has the whole molecule's, if that is larger. Other forms, conformers and orbital degeneracy aren't counted. Solutes are at 1 mol/L, and water is the pure liquid.", "energies": "Final energies are single points by PySCF, in the def2-TZVPD basis with density fitting, in SMD's continuum of water at 25 °C, with SMD18's radii for Br and I and at least 2 Å for each metal. Elements past Kr have def2's scalar-relativistic core potentials, and there is no other relativity, no spin–orbit coupling and no counterpoise correction. The second continuum is C-PCM, with 1.2 times the van der Waals radii (1.32 Å for H, and at least 2.4 Å for metals) and no surface tensions. The values in a vacuum are on the same structures. There most ions with two or more negative charges don't bind their last electrons, which only the basis holds in.", "water": "With outer waters, a water molecule's chemical potential is the step from (H₂O)₁₂ to (H₂O)₁₃, by the means of about 16 searches of each. Without them, it's that of one molecule in the continuum, at 55.34 mol/L.", "properties": "Charges, spins and Wiberg's bond orders are of ωB97M-V's orbitals in SMD, in intrinsic atomic orbitals that are built on the free atoms' Hartree–Fock orbitals. The frontier levels are that calculation's too, where the lowest empty one is often a diffuse state, and the dipole is about the centre of mass.", "tests": "Of 464 species that were searched again with twice the starts, 13 came out over 14 kJ/mol lower with outer waters, which is 2.5 powers of ten in a constant, and 13 as much higher. The largest fall was 25 kJ/mol. Of 925 searches of outer waters on ions that had several, 1 ended over 25 kJ/mol above their middle one, or the lower of two. Such a stray is left out, but wouldn't be noticed in a complex with a ligand, which nearly always has only one. In 189 reactions with no outer waters, ωB97M-V/def2-QZVPPD was 2.9 kJ/mol from the main method on average (4.2% of their free energies' mean size). In 189 reactions with no outer waters, ωB97M-V by Psi4 was 0.9 kJ/mol from the main method on average (1.3% of their free energies' mean size).", "runs": "The runs below include those on rival forms, whose warnings needn't apply to the forms that are used."}, "results": [{"model": "with 12 outer waters", "equation": "[In(C₂H₃O₂)₂(H₂O)₄]⁺ + C₂H₃O₂⁻ ⇌ [In(C₂H₃O₂)₃(H₂O)₃] + H₂O", "known_error": "Against 553 binding constants that were measured, or follow from measured constants, ωB97M-V's values with 12 outer waters were 2.5 powers of ten off on average (50% of their mean size), with a mean error of +1.8. The other methods' average misses were: PBE0-D3(BJ) 3.3, r²SCAN-D4 2.9, CCSD(T) 2.5 (on 131). Between like-charged cases that differ only in the ion or the ligand, the 2741 changes were off by 67% of their measured mean size, and 92% of the 1754 of a power of ten or more had the right sign. Within one oxidation state, the 2708 changes were off by 67% of their measured mean size, and 92% of the 1736 of a power of ten or more had the right sign. The check of ωB97M-V, whose marks were 2 powers of ten, 50% and 85%, was missed. For the 270 with a ligand that we class, like this one, as binding by one donor, the mean error was +0.3, with a standard deviation of 1.9. For the 47 with this case's charges, the mean error was +0.0, with a standard deviation of 2.1. For the 17 with this ion, the mean error was +0.4, with a standard deviation of 2.4. For the 17 with this ligand, the mean error was +0.6, with a standard deviation of 1.3.", "scatter": "Independent searches of one solute's outer waters scatter by about 6 kJ/mol, which here is a standard deviation of about 1.5 in the value.", "log₁₀ K of binding": {"ωB97M-V": 3.1, "PBE0-D3(BJ)": 3.5, "r²SCAN-D4": 3.3}, "agreement": "The 3 methods agree in sign, and span 0.4, or 13% of ωB97M-V's value. They share the structures and the model of the water, whose errors aren't in that spread."}, {"model": "with no outer waters", "equation": "[In(C₂H₃O₂)₂(H₂O)₄]⁺ + C₂H₃O₂⁻ ⇌ [In(C₂H₃O₂)₃(H₂O)₃] + H₂O", "known_error": "Against 553 binding constants that were measured, or follow from measured constants, ωB97M-V's values with no outer waters were 9.3 powers of ten off on average (185% of their mean size), with a mean error of +9.3. The other methods' average misses were: PBE0-D3(BJ) 10.0, r²SCAN-D4 10.1, LC-ωPBE-D3(BJ) 10.4, CCSD(T) 9.1 (on 188). Between like-charged cases that differ only in the ion or the ligand, the 2741 changes were off by 121% of their measured mean size, and 93% of the 1754 of a power of ten or more had the right sign. Within one oxidation state, the 2708 changes were off by 120% of their measured mean size, and 93% of the 1736 of a power of ten or more had the right sign. The check of ωB97M-V, whose marks were 2 powers of ten, 50% and 85%, was missed. For the 270 with a ligand that we class, like this one, as binding by one donor, the mean error was +6.9, with a standard deviation of 5.1. For the 47 with this case's charges, the mean error was +7.4, with a standard deviation of 4.2. For the 17 with this ion, the mean error was +11.2, with a standard deviation of 5.1. For the 17 with this ligand, the mean error was +5.8, with a standard deviation of 2.4.", "log₁₀ K of binding": {"ωB97M-V": 8.7, "PBE0-D3(BJ)": 9.1, "r²SCAN-D4": 9.6, "LC-ωPBE-D3(BJ)": 8.6}, "agreement": "The 4 methods agree in sign, and span 1.0, or 11% of ωB97M-V's value. They share the structures and the model of the water, whose errors aren't in that spread.", "in_another_continuum": {"ωB97M-V in C-PCM": 15.2}}], "free_energy's_parts_kJ_per_mol": {"ωB97M-V energy in a vacuum": -598.2, "ωB97M-V SMD solvation": 524.9, "B3LYP-D4 nuclear motion, with spin and symmetry": 23.4, "total with no outer waters": -49.9, "ωB97M-V change to the model with outer waters": 32.1, "total with 12 outer waters": -17.8}, "species": [{"species": "[In(C₂H₃O₂)₂(H₂O)₄]⁺", "spin": "singlet", "coordination_number": 6, "shape": "octahedral", "opposite_each_other": ["H₂O and H₂O", "H₂O and carboxyl O of C₂H₃O₂", "H₂O and carboxyl O of C₂H₃O₂"], "bonds_to_the_centre": [{"donor": "carboxyl O of C₂H₃O₂", "B3LYP-D4_lengths_Å": [2.133, 2.147], "ωB97M-V_bond_orders": [0.42, 0.41]}, {"donor": "H₂O", "B3LYP-D4_lengths_Å": [2.201, 2.219, 2.246, 2.249], "ωB97M-V_bond_orders": [0.33, 0.32, 0.28, 0.28]}], "ωB97M-V_charges_e": {"In": 1.64, "C₂H₃O₂, on average": -0.58, "H₂O, on average": 0.13}, "most_positive_proton": {"on": "O", "ωB97M-V_charge_e": 0.442, "B3LYP-D4_bond_length_Å": 0.973}, "ωB97M-V_levels_eV": {"highest filled": -10.609, "lowest empty": 0.174}, "ωB97M-V_dipole_D": 9.54, "ωB97M-V_SMD_solvation_energy_kJ_per_mol": -364.4, "B3LYP-D4_zero_point_energy_kJ_per_mol": 527.2, "symmetry_number": 2, "searched": {"relaxations by the learned potential": 660, "constitutions ranked by DFT": 66, "forms that DFT began to relax": 11}, "other_forms": [{"form": "[In(C₂H₃O₂)₂(H₂O)₃]⁺", "spin": "singlet", "shape": "pentagonal bipyramidal", "donors": {"carboxyl O of C₂H₃O₂": 4, "H₂O": 3}, "free_energy_above_it_with_no_outer_waters_kJ_per_mol": {"ωB97M-V": -16.8, "PBE0-D3(BJ)": -5.8, "r²SCAN-D4": -11.6, "LC-ωPBE-D3(BJ)": -12.0}}, {"form": "[In(C₂H₃O₂)₂(H₂O)₅]⁺", "spin": "singlet", "shape": "pentagonal bipyramidal", "donors": {"carboxyl O of C₂H₃O₂": 2, "H₂O": 5}, "free_energy_above_it_with_no_outer_waters_kJ_per_mol": {"ωB97M-V": 19.3, "PBE0-D3(BJ)": 26.6, "r²SCAN-D4": 18.4, "LC-ωPBE-D3(BJ)": 28.6}}], "forms_compared_with_outer_waters": {"about": "Each is from its own search, and as DFT left it. Their free energies are by ωB97M-V and the learned potential's vibrations, and are unsure by about 10 kJ/mol. ", "forms": [{"form": "[In(C₂H₃O₂)₂(H₂O)₄]⁺", "spin": "singlet", "shape": "octahedral", "donors": {"carboxyl O of C₂H₃O₂": 2, "H₂O": 4}, "free_energy_kJ_per_mol": 0}, {"form": "[In(C₂H₃O₂)₂(H₂O)₃]⁺", "spin": "singlet", "shape": "pentagonal bipyramidal", "donors": {"carboxyl O of C₂H₃O₂": 4, "H₂O": 3}, "free_energy_kJ_per_mol": 3}, {"form": "[In(C₂H₃O₂)₂(H₂O)₅]⁺", "spin": "singlet", "shape": "pentagonal bipyramidal", "donors": {"carboxyl O of C₂H₃O₂": 2, "H₂O": 5}, "free_energy_kJ_per_mol": 30}]}, "its_clusters_with_outer_waters": [{"hydrogen_bonds_given_to_the_outer_waters": 6, "hydrogen_bonds_taken_from_them": 4, "ωB97M-V_charge_on_them_e": 0.35, "B3LYP-D4_bonds_to_the_centre_Å": {"carboxyl O of C₂H₃O₂": [2.167, 2.184], "H₂O": [2.189, 2.191, 2.211, 2.225]}, "ωB97M-V_chemical_potential_less_that_with_no_outer_waters_kJ_per_mol": -32.6}]}, {"species": "C₂H₃O₂⁻", "spin": "singlet", "ωB97M-V_most_negative_donor's_charge_e": -0.8, "ωB97M-V_levels_eV": {"highest filled": -9.431, "lowest empty": 1.207}, "ωB97M-V_dipole_D": 5.56, "ωB97M-V_SMD_solvation_energy_kJ_per_mol": -301.2, "B3LYP-D4_zero_point_energy_kJ_per_mol": 126.5, "symmetry_number": 1, "searched": {"relaxations by the learned potential": 132, "constitutions ranked by DFT": 1, "forms that DFT began to relax": 1}, "its_clusters_with_outer_waters": [{"hydrogen_bonds_given_to_the_outer_waters": 0, "hydrogen_bonds_taken_from_them": 5, "ωB97M-V_charge_on_them_e": -0.38, "ωB97M-V_chemical_potential_less_that_with_no_outer_waters_kJ_per_mol": -10.3}, {"hydrogen_bonds_given_to_the_outer_waters": 0, "hydrogen_bonds_taken_from_them": 6, "ωB97M-V_charge_on_them_e": -0.39, "ωB97M-V_chemical_potential_less_that_with_no_outer_waters_kJ_per_mol": -15.6}, {"hydrogen_bonds_given_to_the_outer_waters": 0, "hydrogen_bonds_taken_from_them": 5, "ωB97M-V_charge_on_them_e": -0.39, "ωB97M-V_chemical_potential_less_that_with_no_outer_waters_kJ_per_mol": -14.6}]}, {"species": "[In(C₂H₃O₂)₃(H₂O)₃]", "spin": "singlet", "coordination_number": 6, "shape": "octahedral", "opposite_each_other": ["H₂O and H₂O", "H₂O and carboxyl O of C₂H₃O₂", "carboxyl O of C₂H₃O₂ and carboxyl O of C₂H₃O₂"], "bonds_to_the_centre": [{"donor": "carboxyl O of C₂H₃O₂", "B3LYP-D4_lengths_Å": [2.16, 2.162, 2.165], "ωB97M-V_bond_orders": [0.39, 0.39, 0.39]}, {"donor": "H₂O", "B3LYP-D4_lengths_Å": [2.227, 2.23, 2.232], "ωB97M-V_bond_orders": [0.3, 0.3, 0.3]}], "ωB97M-V_charges_e": {"In": 1.58, "C₂H₃O₂, on average": -0.6, "H₂O, on average": 0.08}, "most_positive_proton": {"on": "O", "ωB97M-V_charge_e": 0.428, "B3LYP-D4_bond_length_Å": 0.972}, "ωB97M-V_levels_eV": {"highest filled": -10.474, "lowest empty": 0.385}, "ωB97M-V_dipole_D": 4.3, "ωB97M-V_SMD_solvation_energy_kJ_per_mol": -109.9, "B3LYP-D4_zero_point_energy_kJ_per_mol": 595.1, "symmetry_number": 2, "searched": {"relaxations by the learned potential": 264, "constitutions ranked by DFT": 32, "forms that DFT began to relax": 9}, "other_forms": [{"form": "[In(C₂H₃O₂)₃(H₂O)]", "spin": "singlet", "shape": "capped trigonal prismatic", "donors": {"carboxyl O of C₂H₃O₂": 6, "H₂O": 1}, "free_energy_above_it_with_no_outer_waters_kJ_per_mol": {"ωB97M-V": -14.8, "PBE0-D3(BJ)": -2.1, "r²SCAN-D4": -6.1, "LC-ωPBE-D3(BJ)": -10.2}}, {"form": "[In(C₂H₃O₂)₃(H₂O)₂]", "spin": "singlet", "shape": "pentagonal bipyramidal", "donors": {"carboxyl O of C₂H₃O₂": 5, "H₂O": 2}, "free_energy_above_it_with_no_outer_waters_kJ_per_mol": {"ωB97M-V": -6.3, "PBE0-D3(BJ)": 5.3, "r²SCAN-D4": -0.5, "LC-ωPBE-D3(BJ)": -0.2}}], "B3LYP-D4_harmonic_wavenumbers_cm⁻¹": "24 30 34 39 40 46 60 64 65 93 100 111 120 138 147 151 155 161 198 212 221 273 283 295 324 353 359 454 458 467 526 531 531 616 617 619 664 668 669 672 683 694 934 938 939 1022 1024 1024 1044 1047 1047 1047 1063 1065 1338 1340 1341 1405 1405 1405 1420 1423 1424 1425 1429 1434 1550 1555 1558 1609 1611 1614 2891 2897 2914 3047 3047 3047 3128 3129 3129 3167 3167 3167 3774 3774 3777", "B3LYP-D4_atoms_Å": "In 0.000 0.000 0.000; O 0.098 -2.653 2.149; C -0.734 -2.796 1.224; C -1.554 -4.058 1.119; O -0.955 -1.914 0.311; H -1.295 -4.576 0.181; H -2.622 -3.799 1.065; H -1.370 -4.726 1.970; O 1.018 1.895 -0.249; C 2.091 2.154 -0.912; C 2.548 3.592 -0.873; O 2.740 1.299 -1.556; H 2.742 3.881 0.172; H 1.742 4.241 -1.247; H 3.455 3.739 -1.472; O -1.221 0.307 -1.755; C -2.380 0.861 -1.835; C -2.967 0.946 -3.222; O -3.010 1.313 -0.850; H -3.964 1.402 -3.207; H -2.295 1.539 -3.862; H -3.023 -0.064 -3.656; O 1.539 -0.967 -1.291; O 1.174 -0.328 1.869; O -1.550 0.991 1.256; H 2.069 -1.633 -0.823; H 2.148 -0.176 -1.474; H 2.134 -0.357 1.719; H 0.881 -1.268 2.113; H -1.251 1.834 1.637; H -2.236 1.216 0.544", "forms_compared_with_outer_waters": {"about": "Each is from its own search, and as DFT left it. Their free energies are by ωB97M-V and the learned potential's vibrations, and are unsure by about 10 kJ/mol. ", "forms": [{"form": "[In(C₂H₃O₂)₃(H₂O)₃]", "spin": "singlet", "shape": "octahedral", "donors": {"carboxyl O of C₂H₃O₂": 3, "H₂O": 3}, "free_energy_kJ_per_mol": 0}, {"form": "[In(C₂H₃O₂)₃(H₂O)]", "spin": "singlet", "shape": "pentagonal bipyramidal", "donors": {"carboxyl O of C₂H₃O₂": 6, "H₂O": 1}, "free_energy_kJ_per_mol": 25}]}, "its_clusters_with_outer_waters": [{"hydrogen_bonds_given_to_the_outer_waters": 3, "hydrogen_bonds_taken_from_them": 7, "ωB97M-V_charge_on_them_e": -0.02, "B3LYP-D4_bonds_to_the_centre_Å": {"carboxyl O of C₂H₃O₂": [2.18, 2.195, 2.202], "H₂O": [2.16, 2.202, 2.213]}, "ωB97M-V_chemical_potential_less_that_with_no_outer_waters_kJ_per_mol": -23.1}], "the_first_cluster's_B3LYP-D4_atoms_Å": "In 0.000 0.000 0.000; O -0.778 -1.722 2.822; C -1.248 -2.272 1.795; C -2.002 -3.570 1.918; O -1.088 -1.807 0.607; H -1.278 -4.391 1.788; H -2.762 -3.662 1.131; H -2.456 -3.664 2.912; O 1.135 1.808 -0.541; C 2.313 1.930 -1.031; C 2.797 3.338 -1.263; O 3.051 0.949 -1.305; H 2.916 3.831 -0.285; H 2.039 3.904 -1.824; H 3.755 3.347 -1.796; O -0.859 -0.183 -1.995; C -1.966 0.312 -2.440; C -2.298 -0.017 -3.875; O -2.740 1.011 -1.752; H -3.186 0.531 -4.213; H -1.438 0.217 -4.520; H -2.482 -1.100 -3.956; O 1.623 -1.207 -0.759; O 0.860 0.155 2.034; O -1.680 1.280 0.622; H 1.934 -2.025 -0.275; H 2.368 -0.582 -0.947; H 1.822 -0.166 2.090; H 0.303 -0.526 2.515; H -1.343 2.210 0.773; H -2.222 1.299 -0.223; O 3.868 0.335 -3.861; H 3.666 0.654 -2.952; H 4.830 0.418 -3.948; O 4.478 -3.016 -1.365; H 5.218 -3.578 -1.638; H 3.976 -2.797 -2.199; O 2.814 -3.356 2.962; H 2.028 -3.413 3.567; H 3.504 -3.905 3.364; O 3.313 -0.706 2.314; H 3.887 -0.719 1.508; H 3.205 -1.651 2.573; O -0.387 3.614 0.933; H 0.262 3.208 0.318; H -0.012 3.413 1.823; O 3.098 -2.333 -3.584; H 3.351 -1.391 -3.725; H 2.116 -2.330 -3.483; O -0.106 -3.946 -1.045; H 0.768 -3.940 -0.599; H -0.595 -3.243 -0.573; O 2.349 -3.527 0.260; H 3.212 -3.536 -0.216; H 2.544 -3.533 1.227; O 0.313 -2.416 -3.343; H 0.183 -3.039 -2.590; H -0.039 -1.573 -2.989; O 0.580 -3.409 4.508; H 0.713 -2.982 5.369; H 0.005 -2.790 3.999; O 4.940 -0.662 0.077; H 4.818 -1.490 -0.441; H 4.459 0.017 -0.432; O 0.735 2.648 3.274; H 0.772 1.736 2.905; H 0.129 2.590 4.028"}], "run_times": ["a search by a learned potential (OrbMol-v2, with a cheap continuum), with single points by B3LYP-D4 in C-PCM water in PySCF (30 atoms): 384 s on 16 vCPUs (AMD EPYC).", "relaxation of the likeliest forms by B3LYP-D4 in C-PCM water, in PySCF (27 atoms): 1,040 s on 8 vCPUs (AMD EPYC).", "a search by a learned potential (OrbMol-v2, with a cheap continuum), with single points and forces by B3LYP-D4 in C-PCM water in PySCF, 3 runs (30 to 34 atoms): 831 to 1,045 s each on 16 vCPUs (AMD EPYC).", "relaxation of the likeliest forms by B3LYP-D4 in C-PCM water, in PySCF, 2 runs (30 to 34 atoms): 366 to 946 s each on 16 vCPUs (AMD EPYC, Intel Xeon).", "a search by a learned potential (OrbMol-v2, with a cheap continuum), with single points by B3LYP-D4 in C-PCM water in PySCF, 2 runs (3 to 7 atoms): 18 to 34 s each on 8 vCPUs (AMD EPYC, Intel Xeon).", "relaxation of the likeliest forms by B3LYP-D4 in C-PCM water, in PySCF, 2 runs (3 to 7 atoms): 17 to 29 s each on 4 vCPUs (AMD EPYC).", "vibrations by B3LYP-D4 in C-PCM water, in PySCF, 2 runs (3 to 7 atoms): 5 to 31 s each on 4 vCPUs (AMD EPYC).", "def2-TZVPD single points in PySCF, in four functionals in SMD water, and in ωB97M-V also in C-PCM and a vacuum, 5 runs (3 to 24 atoms): 11 to 1,032 s each on 4 vCPUs (AMD EPYC).", "def2-TZVPD single points in PySCF, in four functionals in SMD water, and in ωB97M-V also in C-PCM and a vacuum, 6 runs (25 to 31 atoms): 572 to 1,354 s each on 8 vCPUs (AMD EPYC).", "vibrations by B3LYP-D4 in C-PCM water, in PySCF, 6 runs (24 to 31 atoms): 656 to 1,838 s each on 16 vCPUs (AMD EPYC).", "a search for forms with more bound waters by a learned potential (OrbMol-v2, with a cheap continuum), with single points by B3LYP-D4 in C-PCM water in PySCF, 2 runs (30 to 34 atoms): 108 to 152 s each on 8 vCPUs (AMD EPYC).", "a search of outer waters by a learned potential (OrbMol-v2, with a cheap continuum), 9 runs (43 to 67 atoms): 577 to 2,157 s each on 32 vCPUs (AMD EPYC).", "relaxation with outer waters by B3LYP-D4 in C-PCM water, in PySCF, 4 runs (43 to 60 atoms): 378 to 1,341 s each on 16 vCPUs (AMD EPYC).", "def2-TZVPD single points in PySCF, in three functionals in SMD water, 6 runs (60 to 67 atoms): 871 to 2,519 s each on 32 vCPUs (AMD EPYC).", "relaxation with outer waters by B3LYP-D4 in C-PCM water, in PySCF, 5 runs (61 to 67 atoms): 742 to 1,191 s each on 32 vCPUs (AMD EPYC, Intel Xeon).", "vibrations with outer waters by B3LYP-D4 in C-PCM water, in PySCF, 10 runs (43 to 67 atoms): 1,061 to 5,656 s each on 32 vCPUs (AMD EPYC, Intel Xeon).", "def2-TZVPD single points in PySCF, in three functionals in SMD water, 3 runs (43 atoms): 897 to 1,159 s each on 8 vCPUs (AMD EPYC)."]}